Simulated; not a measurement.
{"formula": "Ba3Si2N2", "space_group": "P2_1/m", "property": "optical response and colour of a metal", "method": {"name": "r²SCAN+rVV10", "program": "dft", "known_error": "In our tests on 21 metals, its reflectance near 633 nm missed the measured one by 4 percentage points in the median, but by 19 to 28 in copper, TiN and AuAl₂, and in an earlier test by 38 in VN."}, "notes": ["The spectrum is that of independent particles, without local fields or spin–orbit coupling. The free electrons' damping isn't calculated, but taken as 0.1 eV. The transitions between bands are smeared by 0.1 eV, and their lifetimes, which would smooth peaks and dips, are left out.", "A reflectance is a flat surface's at normal incidence, and the colour is that of its mirror reflection in daylight. They and ε are means over polarisations. The film is free-standing and has that mean ε, and the sunlight is AM1.5G. The sphere is far smaller than the wavelength, and a value for a range is a mean over photon energy.", "The lowest plasmon is taken as the first energy at which ε₁ rises through zero with an ε₂ under 2, or under 5 if that zero is sharp. The strongest peak of energy loss can lie far higher."], "caution": "Some of these results are doubtful; see the notes after them.", "values": {"unscreened_plasma_energy_of_free_electrons_eV": 1.91, "least_unscreened_plasma_energy_over_polarisations_eV": 0.4, "polarisation_of_plasmon_and_onset": "in the direction in which the crystal conducts best", "lowest_plasmon_eV": 1.04, "interband_onset_eV": null, "width_of_clear_window_above_plasmon_eV": 0.0, "reflectance_percent": {"450 nm": 31, "550 nm": 30, "633 nm": 30, "650 nm": 31}, "permittivity_at_633_nm": {"ε1": 7.8, "ε2": 5.7}, "interband_ε2": {"0.5 eV": 2.4, "0.75 eV": 0.78, "1 eV": 1.8, "1.25 eV": 2.8, "1.5 eV": 3.0, "2 eV": 5.5, "3 eV": 6.8, "5 eV": 5.6}, "colour_CIELAB": {"L*": 61, "a*": 1, "b*": -1, "C*": 2}, "sunlight_absorbed_by_an_opaque_piece_percent": 70, "daylight_through_a_10_nm_film_percent": 52, "width_of_hyperbolic_range_eV": 0.65, "absorption_of_a_small_sphere_in_water_um2_per_um3": {"400 to 700 nm": 12, "700 to 1350 nm": 4.4}, "mean_interband_ε2_from_800_to_2500_nm": 2.1}, "structure": {"cell": {"a": 9.577, "b": 4.005, "c": 10.026, "beta": 114.03}, "sites": [["Ba", "2e", 0.0376, 0.25, 0.1772], ["Ba", "2e", 0.6088, 0.25, 0.8585], ["Ba", "2e", 0.8078, 0.25, 0.4378], ["Si", "2e", 0.2308, 0.25, 0.8446], ["Si", "2e", 0.4287, 0.25, 0.449], ["N", "2e", 0.0727, 0.25, 0.6796], ["N", "2e", 0.1809, 0.25, 0.992]], "relaxed_in": "r²SCAN+rVV10", "starting_structure": "a calculated one from the Open Quantum Materials Database"}, "ground_state": {"method": "r²SCAN+rVV10", "program": "dft", "energy_above_hull_meV_per_atom": 150, "magnetic_order": "none"}, "notes_on_the_results": {"notes": ["The free electrons' plasma energy is 1.91 eV (3.2 along b, 0.7 at 35° from c and 0.4 at 11° from a). The plasmon is given for light polarised in the direction in which the crystal conducts best. With the transitions between bands, the lowest plasmon lies at 1.04 eV, where that polarisation's ε₁ rises through zero and ε₂, with the free electrons' part, is 1.9.", "Up to 8 eV, the mean ε₂ of the transitions between bands has local peaks of 7.6 at 2.7 eV and 7.2 at 3.7 eV. For light polarised in the direction in which the crystal conducts best, the ε₂ of the transitions between bands is already over 1 at 0.3 eV, the lowest energy that is looked at, so no onset is given. But it falls under 1 higher up. Counting only energies below 5 eV, it stays there longest from 0.72 eV, and that stretch ends at 1.03 eV. It is over 1 at the plasmon, so no clear window, in which it would stay under 1, opens there.", "At 633 nm, depending on the polarisation, the reflectance runs from 29 to 32%, a contrast of 4 points by the unrounded values.", "Between 0.5 and 5 eV, a small sphere of it in water absorbs with its most prominent peak at 0.90 eV, where its cross-section for each volume is 18 μm² per μm³ and ε is −3.6 + 1.9i for the polarisation that absorbs most. By 5 eV that cross-section has risen further, to 45. The sphere's plasmon needs ε₁ near −3.5 and a small ε₂.", "From 0.3 eV, the lowest energy that is looked at, to 0.95 eV the crystal is hyperbolic: ε₁ is negative for one polarisation and positive for another, and in both larger in size than ε₂. The loss matters least at 0.76 eV, where ε is −9.7 + 2.9i along b and 9.9 + 0.96i nearly perpendicular to the bc plane. Its upper end is set by the negative ε₁, and just beyond it ε is −1.8 + 1.9i along b.", "Its free electrons move almost only along one direction. Such a metal often opens a gap by a Peierls distortion, which needs a larger cell or less symmetry than the relaxation allows."]}, "run_times": {"this_property": ["r²SCAN+rVV10 single point with independent-particle optics (14 atoms, 168 k-points, 84-point k-mesh for the optics, 177 bands, k·p interpolation between the k-points): 44 s on 16 vCPUs (Intel Xeon)."]}}